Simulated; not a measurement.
{"formula": "Mn4Fe3Ga2", "space_group": "P-1", "property": "Bader charges", "method": {"name": "r²SCAN, with Bader's analysis of the density", "program": "our DFT code", "known_error": "In our tests on over 100 crystals, our DFT code's and VASP's mean charges of an element differed by 0.01 e in the median, and by about 0.3 e at most, in perchlorates, where our DFT code's match a calculation with all the electrons."}, "notes": ["Sites are numbered by element in the order of the structure's list, and are given only where an element's atoms differ by 0.05 e or more.", "A Bader charge is not an oxidation state: in a salt it's usually smaller, and in an alloy it also counts how the atoms share the space.", "Our own script averages the atoms' charges, and gives any maximum of the density on a bond between two like atoms of a non-metal or metalloid to those atoms.", "Electrons between the atoms, as in an electride, count as an atom's unless the density has a maximum there.", "The remaining notes are on the crystal's structure and ground state.", "r²SCAN puts the magnetic metals Cr, Fe and Co too low in energy beside many of their compounds, so one that has been made can seem unstable, most of all where that element is among its competing phases.", "r²SCAN can give a metal moments that are too large, or that the real one lacks, and can choose the wrong order.", "r²SCAN's large moments on Mn made several metals' volumes over 5% too large in our tests."], "values": {"mean_charges_e": {"Mn": 0.28, "Fe": -0.12, "Ga": -0.38}, "charges_of_unlike_sites_e": {"Fe1": -0.1, "Fe2": -0.1, "Fe3": -0.15}, "mean_basin_volumes_Å3": {"Mn": 12.5, "Fe": 13.2, "Ga": 15.2}}, "structure": {"cell": {"a": 5.309, "b": 6.879, "c": 7.163, "alpha": 84.02, "beta": 76.13, "gamma": 71.33}, "sites": [["Mn", "2i", 0.0271, 0.1712, 0.0543], ["Mn", "2i", 0.187, 0.1758, 0.401], ["Mn", "2i", 0.3623, 0.1674, 0.7152], ["Mn", "2i", 0.4063, 0.5028, 0.8432], ["Fe", "2i", 0.1609, 0.8379, 0.2679], ["Fe", "2i", 0.268, 0.5113, 0.4938], ["Fe", "2i", 0.4784, 0.8448, 0.9478], ["Ga", "2i", 0.0797, 0.5106, 0.1907], ["Ga", "2i", 0.3015, 0.8364, 0.6144]], "relaxed_in": "r²SCAN", "starting_structure": "a calculated one from the Alexandria database"}, "ground_state": {"method": "r²SCAN", "program": "our DFT code", "energy_above_hull_meV_per_atom": 83, "magnetic_order": "antiferromagnetic"}, "run_times": {"this_property": ["Our DFT code, r²SCAN single point with Bader charges (36 atoms, 216 k-points, spin-polarised): 13 min on 16 vCPUs (AMD EPYC)."]}}